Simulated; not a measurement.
{"formula": "Ba2Ni2Ge2N", "space_group": "C2/m", "property": "relaxed structure and formation energy", "method": {"name": "r²SCAN", "program": "dft", "known_error": "On alloys and other crystals with few anions or none in our tests, it missed measured formation enthalpies by 0.05 eV per atom and volumes by 1.5% on average. Its competing phases and elements may have used any of our builds. Put on one zero, their energies agreed within 0.13 meV per atom in nine of ten, but about one magnetic run in fifty ended in another state."}, "notes": ["A learned potential took the relaxation's first steps, and DFT finished it. No distortion of lower symmetry was looked for, except any that an order of spins or orbitals brings, so the crystal may be unstable against one.", "The hull is built from a list of measured and predicted phases of these elements, in the same method. Most of those were relaxed by a learned potential and then loosely by DFT, which in a few left the potential's cell as it was.", "In our tests the cohesive energies of 22 transition metals missed by 0.4 eV per atom on average, and a compound carries its elements' errors in proportion.", "The states at the Fermi level are averaged over about 0.1 eV.", "Our list of phases has no other structure of this formula, so none was compared."], "structure": {"cell": {"a": 12.393, "b": 4.078, "c": 7.48, "beta": 126.9}, "sites": [["Ba", "4i", 0.4443, 0, 0.2005], ["Ni", "4i", 0.1656, 0, 0.2448], ["Ge", "4i", 0.2124, 0, 0.6044], ["N", "2a", 0, 0, 0]], "relaxed_in": "r²SCAN", "before_relaxation": {"source": "a calculated one from the Alexandria database", "space_group": "C2/m", "cell": {"a": 12.404, "b": 4.109, "c": 7.568, "beta": 126.82}, "sites": [["Ba", "4i", 0.4439, 0, 0.1994], ["Ni", "4i", 0.167, 0, 0.2442], ["Ge", "4i", 0.2092, 0, 0.6012], ["N", "2a", 0, 0, 0]]}}, "values": {"formation_energy_eV_per_atom": -0.565, "energy_above_hull_meV_per_atom": 30, "cohesive_energy_eV_per_atom": 4.27, "band_gap_eV": 0.0, "states_at_fermi_level_per_eV_per_atom": 0.4, "unenhanced_sommerfeld_coefficient_mJ_per_K2_per_mol_of_atoms": 0.95, "density_g_per_cm3": 6.06, "volume_Å3_per_atom": 21.59, "magnetic_order": "none", "dimensions_of_bonding": 3, "is_polar": false, "nearest_neighbours_Å": {"Ni–N": 1.75, "Ni–Ge": 2.38, "Ba–N": 2.85}, "neighbours": {"Ba": "2 N at 2.85 Å (91° apart), 5 Ni (2 at 3.27, 2 at 3.42 and 1 at 3.66 Å) and 6 Ge (2 at 3.50, 2 at 3.57 and 2 at 3.67 Å)", "Ni": "1 N at 1.75 Å, 3 Ge (2 at 2.38 and 1 at 2.39 Å), 5 Ba (2 at 3.27, 2 at 3.42 and 1 at 3.66 Å) and 3 Ni (1 at 3.49 and 2 at 3.68 Å)", "Ge": "3 Ni (2 at 2.38 and 1 at 2.39 Å), 2 Ge at 3.04 Å and 6 Ba (2 at 3.50, 2 at 3.57 and 2 at 3.67 Å)", "N": "2 Ni at 1.75 Å (180° apart) and 4 Ba at 2.85 Å [NNi₂Ba₄ octahedron]"}, "shortest_distances_of_other_pairs_Å": {"Ba–Ba": 3.81}, "lowest_mixture_of_other_formulas": [{"formula": "BaNi2Ge2", "space_group": "Cmcm", "share_of_atoms": 0.536, "formation_energy_eV_per_atom": -0.522, "structure_is_by_analogy": true}, {"formula": "Ba3Ge2N2", "space_group": "P2_1/m", "share_of_atoms": 0.25, "formation_energy_eV_per_atom": -0.759, "structure_is_from": "the Materials Project"}, {"formula": "BaNiN", "space_group": "Pnma", "share_of_atoms": 0.214, "formation_energy_eV_per_atom": -0.586, "structure_is_from": "the Materials Project"}], "energy_above_that_mixture_meV_per_atom": 30}, "notes_on_the_results": {"notes": ["The formation energy is relative to bcc Ba, ferromagnetic fcc Ni, diamond Ge and N₂ molecules.", "No lower state came from starting with parallel or opposed spins."]}, "run_times": {"relaxation_and_ground_state": ["The learned potential PET-OMat, first guess at the structure, which DFT may not use (7 atoms): 13 s on 4 vCPUs (AMD EPYC).", "r²SCAN single point, 10 runs (7 atoms): from 11 s (240 k-points, light settings) to 27 s (576 k-points) on 4 vCPUs (AMD EPYC), summing to 2.9 min.", "r²SCAN single point, 4 runs (14 atoms, spin-polarised, light settings): from 10 s (120 k-points) to 18 s (144 k-points) on 16 vCPUs (AMD EPYC), summing to 51 s.", "r²SCAN relaxation (7 atoms, 240 k-points, 5 steps): 11 s on 16 vCPUs (AMD EPYC).", "r²SCAN single point with band energies (7 atoms, 288 k-points, bands at 418 k-points): 21 s on 16 vCPUs (AMD EPYC).", "Together these used 35 vCPU-minutes."]}}